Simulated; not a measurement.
{"series": "Co(EtCp)2* → Co(EtCp)* + (EtCp)* (EtCp is ethylcyclopentadienyl, C7H9), on the clean faces of conductors", "what_changes": "the face", "about": "These values are gathered from the members' own records, and the series may have further members that aren't given here. A pair of members is compared in the methods that have both. The methods disagree on it if two put it in opposite orders, each by more than any stated margin, and it's otherwise too close to tell if one is within that margin. Signs are counted likewise. A percentage is null where the mean size is within the margin. Agreement between methods doesn't show that they're right.", "quantities": [{"quantity": "the reaction's energy, in eV", "methods_and_checks": ["Plane-wave PAW DFT. rev-vdW-DF2 made the structures and vibrations, from starts that learned potentials proposed, and r²SCAN+rVV10, optB88-vdW and RPBE are single points on those structures. optB88-vdW is close kin to rev-vdW-DF2, so their agreement shows little, and RPBE has no dispersion, so it binds large fragments too weakly. A star marks what is adsorbed. Each fragment is alone in its cell on a clean face, where a film that grows is crowded and rough. Energies are electronic, with no zero-point energy unless they say so. Against 9 binding energies of H, O and small molecules on Ru, Rh and Ir, derived from measurements, the mean absolute error was 0.33 eV (29% of the mean size) in rev-vdW-DF2, 0.49 (43%) in r²SCAN+rVV10, 0.33 (29%) in optB88-vdW and 0.29 (25%) in RPBE. In rev-vdW-DF2, all of them were too strong. RPBE's error is mostly that of NH₃ and two alkanes, which it binds too weakly or not at all. In rev-vdW-DF2, 7 differences between them of over 0.2 eV (0.61 on average) were 25% off, and 100% had the right sign. So rev-vdW-DF2 missed our pass mark (0.2 eV and 25%, with differences under 50% off and 85% right in sign). Trends between faces are barely tested. No measured case had a halogen, a precursor or a large ligand, or was on Mo or a compound. In all 26 whole reactions that were checked against tabulated enthalpies (of metal halides, carbonyls and RuO₄), all four methods put the way from the gaseous precursor to the film too far uphill, by a mean 1.6 to 1.9 eV a molecule (47% to 57% of the mean size). Their spread doesn't show this error, and how it's shared among the steps is unknown."], "members": [{"member": "Co(0001)", "note": "Co(EtCp)2* is taken as it lands from the gas, with no full bond from its Co to the slab. A form with one may be much lower, and may be the one in which it lands on another face.", "rev-vdW-DF2": -1.31, "r²SCAN+rVV10": -1.42, "optB88-vdW": -1.29, "RPBE": -0.89}, {"member": "CoAl(110)", "note": "Co(EtCp)2* is taken as it lands from the gas, with no full bond from its Co to the slab. A form with one may be much lower, and may be the one in which it lands on another face. Co(EtCp)* has a moment, but r²SCAN+rVV10 would make the whole slab a magnet. So that method ran without spin, and its energy includes rev-vdW-DF2's change with spin, of -0.03 eV.", "rev-vdW-DF2": -1.36, "r²SCAN+rVV10": -1.32, "optB88-vdW": -1.38, "RPBE": -1.24}, {"member": "CoSi₂(110)", "note": "Co(EtCp)2* is taken as it lands from the gas, with no full bond from its Co to the slab. A form with one may be much lower, and may be the one in which it lands on another face.", "rev-vdW-DF2": -1.57, "r²SCAN+rVV10": -1.85, "optB88-vdW": -1.4, "RPBE": -0.97}, {"member": "CoSi₂(111)", "note": "Co(EtCp)2* is taken as it lands from the gas, with no full bond from its Co to the slab. A form with one may be much lower, and may be the one in which it lands on another face.", "rev-vdW-DF2": -1.38, "r²SCAN+rVV10": -1.6, "optB88-vdW": -1.11, "RPBE": -0.64}], "agreement": {"margin": 0.05, "all methods but RPBE": {"on_each_member's_sign": {"agree": 4, "disagree": 0}, "on_each_pair's_order": {"agree": 2, "disagree": 3, "too_close_to_tell": 1}}, "all methods": {"on_each_member's_sign": {"agree": 4, "disagree": 0}, "on_each_pair's_order": {"agree": 2, "disagree": 4}}, "r²SCAN+rVV10 against rev-vdW-DF2": {"on_each_member's_sign": {"agree": 4, "disagree": 0}, "on_each_pair's_order": {"agree": 4, "disagree": 0, "too_close_to_tell": 2}, "mean_difference": -0.143, "mean_absolute_difference_as_percent_of_the_mean_size": 11.6, "mean_absolute_difference_in_changes_between_members_as_percent_of_their_mean_size": 133.8}, "optB88-vdW against rev-vdW-DF2": {"on_each_member's_sign": {"agree": 4, "disagree": 0}, "on_each_pair's_order": {"agree": 2, "disagree": 1, "too_close_to_tell": 3}, "mean_difference": 0.11, "mean_absolute_difference_as_percent_of_the_mean_size": 8.5, "mean_absolute_difference_in_changes_between_members_as_percent_of_their_mean_size": 127.5}, "RPBE against rev-vdW-DF2": {"on_each_member's_sign": {"agree": 4, "disagree": 0}, "on_each_pair's_order": {"agree": 2, "disagree": 2, "too_close_to_tell": 2}, "mean_difference": 0.47, "mean_absolute_difference_as_percent_of_the_mean_size": 33.5, "mean_absolute_difference_in_changes_between_members_as_percent_of_their_mean_size": 255.0}}}, {"quantity": "the barrier, as the rise from the reactants to the highest of them, the top and the products, in eV", "methods_and_checks": ["Plane-wave PAW DFT. rev-vdW-DF2 made the structures and vibrations, from starts that learned potentials proposed, and r²SCAN+rVV10, optB88-vdW and RPBE are single points on those structures. optB88-vdW is close kin to rev-vdW-DF2, so their agreement shows little, and RPBE has no dispersion, so it binds large fragments too weakly. A star marks what is adsorbed. Each fragment is alone in its cell on a clean face, where a film that grows is crowded and rough. Energies are electronic, with no zero-point energy unless they say so. Against 15 barriers of small molecules on Ru, Rh, Ir and NiAl, derived from measurements (three are those of functionals that match molecular beams, one of them RPBE), the mean absolute error was 0.41 eV (46% of the mean size) in rev-vdW-DF2, 0.50 (55%) in r²SCAN+rVV10, 0.35 (39%) in optB88-vdW and 0.16 (18%) in RPBE. On average rev-vdW-DF2 put the 7 from the gas 0.56 eV (77%) too low, the 5 splittings on the surface 0.29 eV (31%) too low and the 3 recombinations 0.28 eV (22%) too high. In rev-vdW-DF2, 29 differences between them of over 0.2 eV (0.87 on average) were 58% off, and 86% had the right sign. So rev-vdW-DF2 missed our pass mark (0.2 eV and 25%, with differences under 50% off and 85% right in sign). RPBE met it. Trends between faces are barely tested. No measured case had a halogen, a precursor or a large ligand, or was on Mo or a silicide. In all 26 whole reactions that were checked against tabulated enthalpies (of metal halides, carbonyls and RuO₄), all four methods put the way from the gaseous precursor to the film too far uphill, by a mean 1.6 to 1.9 eV a molecule (47% to 57% of the mean size). Their spread doesn't show this error, and how it's shared among the steps is unknown."], "members": [{"member": "Co(0001)", "note": "On the lowest proposed path DFT couldn't converge this step's saddle, so the barrier is only an estimate, which may be too high or too low. Co(EtCp)2* is taken as it lands from the gas, with no full bond from its Co to the slab. A form with one may be much lower, and may be the one in which it lands on another face. The top changes the cell's moment by -1.3 μB in rev-vdW-DF2, but by +1.1 in r²SCAN+rVV10, so their magnetic states may differ. ", "r²SCAN+rVV10": 1.43, "optB88-vdW": 1.51, "RPBE": 1.98}, {"member": "CoAl(110)", "note": "The reactants are still whole on both sides of this saddle, so it only changes how they're bound. Co(EtCp)2* is taken as it lands from the gas, with no full bond from its Co to the slab. A form with one may be much lower, and may be the one in which it lands on another face. Co(EtCp)* has a moment, but r²SCAN+rVV10 would make the whole slab a magnet. So that method ran without spin, and its energy includes rev-vdW-DF2's change with spin, of -0.03 eV. The top has a moment, but r²SCAN+rVV10 would make the whole slab a magnet. So that method ran without spin, and its energy includes rev-vdW-DF2's change with spin, of -0.06 eV.", "r²SCAN+rVV10": 1.32, "optB88-vdW": 1.13, "RPBE": 1.05}, {"member": "CoSi₂(110)", "note": "The reactants are still whole on both sides of this saddle, so it only changes how they're bound. Co(EtCp)2* is taken as it lands from the gas, with no full bond from its Co to the slab. A form with one may be much lower, and may be the one in which it lands on another face.", "r²SCAN+rVV10": 1.61, "optB88-vdW": 1.94, "RPBE": 2.34}, {"member": "CoSi₂(111)", "note": "The saddle's mode hardly changes the reacting Co–C distance, so it's mainly another motion, such as a turn, a slide or an approach to the slab. Co(EtCp)2* is taken as it lands from the gas, with no full bond from its Co to the slab. A form with one may be much lower, and may be the one in which it lands on another face.", "rev-vdW-DF2": 2.12, "r²SCAN+rVV10": 2.06, "optB88-vdW": 2.04, "RPBE": 2.23}]}]}